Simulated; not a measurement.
{"formula": "MgGa2SiAs4", "space_group": "I-42m", "property": "point defect", "of": {"defect": "Mg on Ga's site"}, "method": {"name": "r²SCAN supercell at one k-point, searched from several starting structures in PBEsol, corrected for its size, and set against HSE06's band edges", "program": "VASP 6.6.1, with our DFT code for the band edges and the permittivity, and pydefect 0.10.1 for the correction", "known_error": "This sort of defect wasn't checked systematically, but donors' levels deeper than 0.1 eV were 0.4 eV from measured ones on average, and anion vacancies' 0.6 eV; formation energies were 0.5 eV off for Schottky and Frenkel pairs, nearly all in halides, and a like calculation of neutral oxygen vacancies was 0.8 eV off."}, "notes": ["Charges from +1 to −1 were calculated, in a supercell of 48 atoms whose images lie 10.7 Å apart. There, at one mean-value k-point, away from Γ, VASP relaxed eight defect structures with PBEsol, and then, with r²SCAN, the best at each charge that the defect held. A relaxation stops, often at its first step in the second functional, once it is predicted to gain under 4 meV more in the first or 8 meV in the second, and that gain is counted. One that runs out of steps may have up to 50 meV left. The size correction (after Kumagai and Oba) uses a static permittivity of 12.5.", "Only the nearest neighbours are listed, so longer bonds may be left out.", "The remaining notes are on the crystal's structure and ground state.", "The gap in r²SCAN is typically 20 to 30% too narrow, by our tests."], "values": {"host_band_gap_eV": 1.55, "stable_charges": [0, -1], "transition_levels": [{"charges": "0/-1", "above_valence_band_eV": 0.04, "below_conduction_band_eV": 1.51, "kind": "shallow acceptor"}], "formation_energy_with_fermi_level_at_valence_band_top_eV": {"0": 0.99, "-1": 1.02}, "formation_energy_with_fermi_level_in_mid_gap_eV": 0.25, "growth_for_these_energies": {"favours_the_defect": "most", "chemical_potentials_from_elements_at_0_K_eV": {"Mg": -1.28, "Ga": -0.85}, "in_equilibrium_with": ["the phases into which the crystal would decompose, in its place", "solid GaAs from the Materials Project", "solid Mg₃As₂ from the Materials Project", "solid MgAs₄ from the Materials Project"]}, "opposite_growth": {"chemical_potentials_from_elements_at_0_K_eV": {"Mg": -1.19, "Ga": -0.66}, "in_equilibrium_with": ["the phases into which the crystal would decompose, in its place", "solid GaAs from the Materials Project", "solid MgSiAs₂ from the Materials Project", "solid SiAs (structure by analogy)"], "adds_to_formation_energy_eV": 0.09}}, "structure": {"cell": {"a": 5.769, "c": 11.111}, "sites": [["Mg", "2a", 0, 0, 0], ["Ga", "4d", 0, 0.5, 0.25], ["Si", "2b", 0, 0, 0.5], ["As", "8i", 0.2341, 0.2341, 0.3751]], "relaxed_in": "r²SCAN", "starting_structure": "a calculated one from the Alexandria database"}, "ground_state": {"method": "r²SCAN", "program": "our DFT code", "energy_above_hull_meV_per_atom": 14, "magnetic_order": "none"}, "notes_on_the_results": {"notes": ["Aligned by the mean electrostatic potential, HSE06's valence-band top lies 0.19 eV below r²SCAN's, and its conduction-band bottom 0.19 eV above r²SCAN's, whose gap is 1.18 eV with the supercell's settings. Unless it is said below, a deep level stays put while those edges move, so its depth changes by that edge's shift.", "The level (0/−1) is shallow: no deeper state of its hole was found by a search that began in PBEsol, and a hydrogen-like model with a calculated band mass of 0.43 free-electron masses binds it by roughly 0.038 eV.", "At a charge of −1, it has 4 As at 2.55 Å, where Ga had 4 As at 2.47 Å.", "These energies put the crystal 14 meV per atom above its competing phases of other formulas, which is within the functional's error, so it is taken as level with them, which narrows the chemical potentials' range or fixes them.", "With the Fermi level less than 0.53 eV below the conduction-band bottom its energy is below zero, so it would form until it had pushed the Fermi level back."]}, "run_times": {"this_property": ["Our DFT code, r²SCAN single point (8 atoms, 75 k-points): 7 s on 4 vCPUs (AMD EPYC).", "Our DFT code, HSE06 single point with band energies (8 atoms, 75 k-points, bands at 2 k-points): 46 s on 16 vCPUs (AMD EPYC).", "Our DFT code, r²SCAN single point with band energies (8 atoms, 5×5×5 k-mesh, bands at 4 k-points): 8 s on 4 vCPUs (AMD EPYC).", "Our DFT code, r²SCAN DFPT Γ-point phonons, permittivity and Born charges with their ground state (8 atoms, 147 k-points, 8×8×8 k-mesh for the density and further k-points of its own for the field's response): 46 s on 16 vCPUs (AMD EPYC).", "pydefect, finite-size charge corrections, 7 runs: 2 to 3 s each on 4 vCPUs (AMD EPYC), summing to 15 s.", "Its runs, timed or not, include those on the perfect crystal, and any on an element, but not those behind its hull of competing phases."]}}